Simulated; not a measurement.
{"material": "amorphous ZrO₂", "defect": "interstitial Ru", "method": "These results are calculated by density functional theory, in the hybrid HSE06 unless a key names another functional. The film is modelled by 6 periodic cells, with no surface, which were chosen from 12 for a low energy and a wide gap. First the learned potential PET-MAD-S 1.6 quenched them from the melt at about 70 K/ps, with springs to keep hot anions from pairing. r²SCAN then aged each by keeping whichever of over 100 local disturbances lowered it, and r²SCAN+rVV10 relaxed it to zero stress. Plain r²SCAN then relaxed its atoms once more. Each site is a random hollow of a cell. The film only relaxes about the defect, and isn't melted or annealed with it, so an impurity that was there during growth may be bonded otherwise. The search can move the defect by a bond or more, and to another place at each charge. Our plane-wave PAW DFT code relaxed each charge at fixed volume and spin, first in r²SCAN (500 eV) from distorted starts and from the neighbouring charges' structures, and then in HSE06 (450 eV) from the best of those, at Γ. Spin–orbit coupling and zero-point motion are left out. Charged cells have Kumagai and Oba's correction, and vertical levels that of Gake et al., both in our own code, with the film's dielectric constants from perturbation theory in r²SCAN, at Γ in one to three of its cells.", "known_error": "In our tests, mostly on vacancies, H and main-group guests in oxides and nitrides, a site's thermodynamic level in HSE06 moved by 0.05 eV in VASP at the same structures (root mean square), by 0.2 in a cell four times as large, and by 0.2 with 60% more starts, which moved a mean of six sites by 0.1. Most hardly moved, and a few by 1 eV or more. Those starts moved HSE06's vertical levels by 0.4 eV, and formation energies in both HSE06 and r²SCAN by 0.2, apart from two sites in Si₃N₄. Where we compared them, HSE06's gaps of such cells lay from about 1.5 eV under measured ones (SiO₂ and AlN) to about 1 over (Nb₂O₅), so whether a level near an edge is in a real film's gap isn't settled.", "check_against_measurements": "In HSE06, eleven vertical levels in amorphous oxides were 0.9 eV from measured absorption, photoemission and detrapping energies (root mean square), which misses our bar of 0.6, though an absorption also has the attraction that these leave out. The error in a change was 1.2 eV, against 2.1 for predicting none. HSE06's thermodynamic levels in two silicate glasses failed against redox potentials in melts: under 80% of pairs were in order, and changes were worse than predicting none. A melt compensates each charge and these cells don't, and the errors follow the defect's charge, by about 1 eV for each unit.", "definitions": "A level is the Fermi level at which two relaxed charges are equal in energy, whatever barrier lies between them. A vertical level keeps the atoms of its first charge, and has no attraction between electron and hole. Each method's edges are its own highest filled and lowest empty levels of the same cell with nothing added. They can be tail states, and they and the film's own traps can lie on the miscoordinated atoms that a fast quench leaves. U is the level at which a charge gains an electron less that at which it loses one. It is given only at sites where every carrier is on or beside the defect, and the spin on the Ru changes in both steps with no bond between anions made or broken, so its mean needn't be the difference of the mean levels. A carrier counts as spread if under about half of it lies in a sphere of 15 atoms' volume. So small a cell can't hold a shallow, hydrogen-like state. A state with no unpaired electron is spin-restricted. Each method has its own state of each charge, which is the lowest that it found, except that one with a spread carrier has to be 0.7 eV lower to count, and one with a carrier trapped elsewhere 0.5 eV. Charges that weren't tried can be lower, as the film itself can trap further carriers. A bond is any contact within 0.45 Å of the covalent radii's sum that no third atom bridges at over 80°. Formation energies have the Fermi level at the method's own valence edge, and exchange atoms with hcp Ru. They leave out what the glass itself gained, where undoing the defect shows a gain. If the Ru held all the change, its formal valence would be the charge. An atom's spin or share is that in its Voronoi cell.", "charges_tried": ["+4", "+3", "+2", "+1", "0"], "charges_left_out_as_too_large_for_the_cell": ["+6", "+5"], "site": "3 of 6", "place_angstrom": [4.14, 2.46, 8.59], "the_host_cells_atoms_by_number_of_bonds_in_r2scan": {"O": {"2": 2, "3": 44, "4": 26}, "Zr": {"5": 1, "6": 14, "7": 17, "8": 4}}, "structure_before_relaxing_made_from_the_r2scan_host": {"lattice_angstrom": [[10.934, -0.122, 0.162], [-0.114, 11.28, 0.072], [0.161, 0.07, 10.862]], "positions_angstrom": {"O1": [3.13, 9.31, 3.2], "O2": [2.6, 5.38, 9.8], "O3": [5.47, 4.79, 5.38], "O4": [10.8, 6.61, 10.31], "O5": [4.55, 7.03, 3.26], "O6": [2.62, 10.76, 8.12], "O7": [4.6, 0.75, 9.43], "O8": [3.43, 4.46, 2.07], "O9": [6.38, 7.21, 7.99], "O10": [10.29, 1.44, 11.53], "O11": [7.09, 6.42, 3.68], "O12": [6.81, 1.28, 4.74], "O13": [9.45, -0.11, 6.65], "O14": [0.7, 9.49, 3.93], "O15": [7.52, 9.7, 7.96], "O16": [8.4, 7.69, 9.93], "O17": [2.09, 2.19, 8.44], "O18": [2.09, 0.56, 2.9], "O19": [9.95, 2.79, 7.47], "O20": [8.09, 10.7, 4.19], "O21": [4.83, 9.09, 8.9], "O22": [7.8, 10.85, 10.19], "O23": [1.36, 7.56, 6.01], "O24": [4.35, 2.72, 0.36], "O25": [3.5, 4.63, 7.32], "O26": [9.49, 7.07, 3.08], "O27": [10.01, 9.75, 10.71], "O28": [7.24, 2.45, 10.12], "O29": [2.85, 8.97, 0.73], "O30": [9.56, 6.37, 6.43], "O31": [8.59, 5.69, 1.14], "O32": [11.3, 3.45, 9.98], "O33": [6.01, 9.33, 2.89], "O34": [0.92, 5.54, 1.14], "O35": [10.4, 11.09, 2.65], "O36": [4.42, 11.37, 4.52], "O37": [10.81, 5.21, 4.39], "O38": [1.76, 3.09, 3.58], "O39": [4.76, 0.81, 1.92], "O40": [8.69, 3.93, 5.16], "O41": [4.44, 7.04, 6.27], "O42": [0.84, 10.7, 6.16], "O43": [-0.87, 3.77, 2.12], "O44": [10.79, 1.36, 4.8], "O45": [3.03, 5.32, 4.55], "O46": [4.48, 3.01, 3.83], "O47": [6.97, 3.86, 3.37], "O48": [7.43, 1.69, 7.17], "O49": [7.08, 4.29, 7.31], "O50": [3.61, 6.7, 0.73], "O51": [1.58, 7.08, 3.39], "O52": [0.49, 8.33, 1.2], "O53": [8.52, -2.15, 1.88], "O54": [2.6, 1.38, 5.91], "O55": [9.32, 8.7, 5.12], "O56": [7.27, 0.68, 1.59], "O57": [3.28, 9.25, 5.98], "O58": [-0.09, 0.63, 8.6], "O59": [2.0, -0.06, 10.96], "O60": [5.85, 5.12, 1.22], "O61": [8.75, 4.98, 9.45], "O62": [4.89, 2.57, 6.55], "O63": [2.16, 8.43, 9.18], "O64": [5.61, 5.13, 9.49], "O65": [1.75, 2.48, 11.95], "O66": [5.15, 10.12, 0.27], "O67": [11.18, 5.35, 8.0], "O68": [6.61, 9.12, 5.47], "O69": [5.36, 10.92, 7.0], "O70": [6.27, 7.72, 11.27], "O71": [10.48, 8.63, 8.12], "O72": [1.26, 3.57, 6.27], "Zr73": [6.75, 3.14, 5.47], "Zr74": [9.7, 6.71, 8.46], "Zr75": [10.09, 10.6, 4.74], "Zr76": [8.11, 3.04, 8.47], "Zr77": [9.52, 7.8, 0.93], "Zr78": [0.22, 1.96, 2.57], "Zr79": [1.01, 1.56, 10.16], "Zr80": [1.61, 5.07, 3.0], "Zr81": [6.15, 0.06, 3.25], "Zr82": [8.96, -0.27, 1.03], "Zr83": [0.53, 1.47, 6.7], "Zr84": [10.26, 4.59, 0.39], "Zr85": [1.49, 9.95, 1.99], "Zr86": [1.77, 4.26, 8.33], "Zr87": [3.31, 3.48, 5.48], "Zr88": [4.24, 4.82, 10.97], "Zr89": [5.41, 5.53, 7.36], "Zr90": [6.99, 5.89, -0.26], "Zr91": [7.69, 8.39, 3.82], "Zr92": [8.64, 5.02, 3.35], "Zr93": [4.13, 0.97, 7.46], "Zr94": [3.44, 10.21, 9.93], "Zr95": [5.26, 5.06, 3.3], "Zr96": [5.36, 8.72, 6.94], "Zr97": [4.59, 8.38, 1.72], "Zr98": [3.38, 2.28, 2.22], "Zr99": [1.96, 7.23, 10.82], "Zr100": [10.34, 4.45, 6.24], "Zr101": [7.32, 11.15, 6.26], "Zr102": [2.62, 10.86, 4.73], "Zr103": [10.79, 7.36, 4.73], "Zr104": [9.37, 10.25, 8.75], "Zr105": [3.12, 7.51, 4.69], "Zr106": [1.57, 9.12, 7.35], "Zr107": [6.62, 9.15, 9.83], "Zr108": [5.93, 1.19, 10.98], "Ru109": [4.14, 2.46, 8.59]}}, "gap_in_hse06_ev": 5.15, "gap_in_r2scan_ev": 3.99, "levels": [{"charges": "+4/+3", "above_valence_edge_in_hse06_ev": 1.58, "below_conduction_edge_in_hse06_ev": 3.56, "above_valence_edge_in_r2scan_ev": 0.99}, {"charges": "+3/+2", "above_valence_edge_in_hse06_ev": 2.07, "below_conduction_edge_in_hse06_ev": 3.08, "above_valence_edge_in_r2scan_ev": 1.35}, {"charges": "+2/+1", "above_valence_edge_in_hse06_ev": 3.2, "below_conduction_edge_in_hse06_ev": 1.94, "above_valence_edge_in_r2scan_ev": 2.39}, {"charges": "+1/0", "above_valence_edge_in_hse06_ev": 3.64, "below_conduction_edge_in_hse06_ev": 1.51, "above_valence_edge_in_r2scan_ev": 2.71}], "vertical_levels": [{"from_charge": "+4", "to_charge": "+3", "above_valence_edge_in_hse06_ev": 2.48, "below_conduction_edge_in_hse06_ev": 2.67}, {"from_charge": "+3", "to_charge": "+4", "above_valence_edge_in_hse06_ev": 0.6, "below_conduction_edge_in_hse06_ev": 4.54}, {"from_charge": "+3", "to_charge": "+2", "above_valence_edge_in_hse06_ev": 3.08, "below_conduction_edge_in_hse06_ev": 2.07}, {"from_charge": "+2", "to_charge": "+3", "above_valence_edge_in_hse06_ev": 1.05, "below_conduction_edge_in_hse06_ev": 4.1}, {"from_charge": "+2", "to_charge": "+1", "above_valence_edge_in_hse06_ev": 4.83, "below_conduction_edge_in_hse06_ev": 0.31}, {"from_charge": "+1", "to_charge": "+2", "above_valence_edge_in_hse06_ev": 1.52, "below_conduction_edge_in_hse06_ev": 3.62}, {"from_charge": "+1", "to_charge": "0", "above_valence_edge_in_hse06_ev": 4.74, "below_conduction_edge_in_hse06_ev": 0.41}, {"from_charge": "0", "to_charge": "+1", "above_valence_edge_in_hse06_ev": 2.56, "below_conduction_edge_in_hse06_ev": 2.58}], "u_by_charge_in_hse06_ev": {"+3": 0.49, "+2": 1.14, "+1": 0.44}, "states_in_hse06": [{"charge": "+4", "unpaired_electrons": 2, "carriers": "on or beside the defect", "lowest_of_the_charges_tried_at_fermi_levels": "below 1.58 eV", "formation_energy_in_r2scan_ev": -3.71, "correction_included_in_hse06_ev": 2.25, "bonds_of_the_added_Ru": "O at 1.96, O at 1.97, O at 1.99, O at 1.99, O at 2.08, O at 2.14 Å", "atoms_with_most_spin": [{"atom": "Ru109", "spin": 1.53}, {"atom": "O17", "spin": 0.14, "from_the_added_atom_angstrom": 2.0, "bonds": "Ru at 1.97, Zr at 2.13, Zr at 2.26 Å"}, {"atom": "O28", "spin": 0.1, "from_the_added_atom_angstrom": 2.0, "bonds": "Ru at 1.99, Zr at 2.08, Zr at 2.16 Å"}], "other_minima": [{"uncorrected_energy_over_this_in_hse06_ev": 0.49, "unpaired_electrons": 0}, {"uncorrected_energy_over_this_in_hse06_ev": 0.79, "unpaired_electrons": 4}], "unpaired_electrons_tried_in_either_method": [0, 2, 4], "starts": {"HSE06": 3, "r²SCAN": 19}, "largest_force_ev_per_angstrom": 0.044, "relaxed_positions_of_atoms_that_moved_over_0.15_angstrom": {"O2": [2.61, 5.59, 9.76], "O3": [5.43, 4.55, 5.41], "O9": [6.37, 6.98, 8.2], "O12": [6.75, 1.23, 4.87], "O15": [7.79, 9.71, 8.16], "O17": [2.76, 2.66, 9.08], "O21": [4.99, 9.1, 8.97], "O22": [7.56, 11.1, 10.4], "O25": [3.44, 4.74, 7.22], "O27": [9.81, 9.8, 10.65], "O28": [6.63, 2.43, 9.73], "O36": [4.37, 11.39, 4.89], "O41": [4.59, 6.96, 6.23], "O46": [4.38, 2.89, 3.92], "O56": [7.27, 0.73, 1.81], "O58": [0.19, 0.73, 8.5], "O62": [4.79, 2.55, 7.15], "O64": [5.35, 4.74, 9.37], "O68": [6.82, 8.91, 5.64], "O69": [5.62, 10.68, 7.07], "Zr73": [6.94, 3.12, 5.41], "Zr81": [6.07, 0.03, 3.41], "Zr83": [0.43, 1.48, 6.52], "Zr86": [1.81, 4.43, 8.37], "Zr88": [4.1, 4.91, 11.08], "Zr93": [4.24, 0.63, 7.0], "Zr96": [5.51, 8.54, 7.04], "Zr101": [7.46, 11.07, 6.31], "Zr104": [9.64, 10.28, 8.69], "Zr107": [6.74, 9.22, 9.95], "Zr108": [6.04, 0.92, 11.15], "Ru109": [4.72, 2.7, 9.22]}}, {"charge": "+3", "unpaired_electrons": 1, "carriers": "on or beside the defect", "lowest_of_the_charges_tried_at_fermi_levels": "above 1.58 eV and below 2.07 eV", "formation_energy_in_r2scan_ev": -2.72, "correction_included_in_hse06_ev": 1.47, "bonds_of_the_added_Ru": "O at 1.98, O at 2.02, O at 2.03, O at 2.12, O at 2.15, O at 2.24 Å", "atoms_with_most_spin": [{"atom": "Ru109", "spin": 0.83}], "other_minima": [{"uncorrected_energy_over_this_in_hse06_ev": 0.48, "unpaired_electrons": 3}], "unpaired_electrons_tried_in_either_method": [1, 3, 5], "starts": {"HSE06": 2, "r²SCAN": 15}, "largest_force_ev_per_angstrom": 0.042, "relaxed_positions_of_atoms_that_moved_over_0.15_angstrom": {"O2": [2.6, 5.56, 9.78], "O3": [5.44, 4.58, 5.41], "O9": [6.38, 7.06, 8.12], "O15": [7.77, 9.71, 8.13], "O17": [2.67, 2.59, 9.01], "O22": [7.57, 11.07, 10.37], "O25": [3.44, 4.78, 7.23], "O27": [9.82, 9.79, 10.64], "O28": [6.71, 2.46, 9.78], "O36": [4.39, 11.41, 4.86], "O41": [4.58, 6.98, 6.21], "O46": [4.39, 2.91, 3.91], "O56": [7.27, 0.73, 1.77], "O58": [0.15, 0.72, 8.5], "O62": [4.81, 2.6, 7.09], "O64": [5.43, 4.86, 9.41], "O68": [6.79, 8.97, 5.6], "O69": [5.6, 10.73, 7.05], "Zr73": [6.92, 3.13, 5.43], "Zr83": [0.44, 1.48, 6.52], "Zr88": [4.13, 4.89, 11.05], "Zr93": [4.23, 0.68, 7.11], "Zr96": [5.48, 8.59, 6.99], "Zr104": [9.61, 10.28, 8.69], "Zr108": [6.03, 0.92, 11.09], "Ru109": [4.77, 2.73, 9.23]}}, {"charge": "+2", "unpaired_electrons": 0, "carriers": "on or beside the defect", "lowest_of_the_charges_tried_at_fermi_levels": "above 2.07 eV and below 3.20 eV", "formation_energy_in_r2scan_ev": -1.37, "correction_included_in_hse06_ev": 0.81, "bonds_of_the_added_Ru": "O at 2.04, O at 2.05, O at 2.13, O at 2.24, O at 2.26, O at 2.31 Å", "other_minima": [{"uncorrected_energy_over_this_in_hse06_ev": 0.56, "unpaired_electrons": 2}], "unpaired_electrons_tried_in_either_method": [0, 2, 4], "starts": {"HSE06": 2, "r²SCAN": 18}, "largest_force_ev_per_angstrom": 0.029, "relaxed_positions_of_atoms_that_moved_over_0.15_angstrom": {"O15": [7.65, 9.73, 8.05], "O17": [2.62, 2.48, 8.86], "O22": [7.67, 10.98, 10.29], "O25": [3.44, 4.8, 7.22], "O28": [6.84, 2.47, 9.86], "O58": [0.07, 0.72, 8.53], "O62": [4.87, 2.69, 6.9], "O64": [5.49, 4.9, 9.4], "Zr83": [0.42, 1.48, 6.55], "Zr93": [4.15, 0.86, 7.35], "Zr108": [6.04, 0.96, 11.06], "Ru109": [4.83, 2.77, 9.22]}}, {"charge": "+1", "unpaired_electrons": 1, "carriers": "on or beside the defect", "lowest_of_the_charges_tried_at_fermi_levels": "above 3.20 eV and below 3.64 eV", "formation_energy_in_r2scan_ev": 1.02, "correction_included_in_hse06_ev": 0.35, "bonds_of_the_added_Ru": "O at 2.08, O at 2.10, O at 2.21, O at 2.35, O at 2.42 Å", "atoms_with_most_spin": [{"atom": "Ru109", "spin": 0.84}], "other_minima": [{"uncorrected_energy_over_this_in_hse06_ev": 0.12, "unpaired_electrons": 1}, {"uncorrected_energy_over_this_in_hse06_ev": 0.41, "unpaired_electrons": 3}], "unpaired_electrons_tried_in_either_method": [1, 3, 5], "starts": {"HSE06": 3, "r²SCAN": 19}, "largest_force_ev_per_angstrom": 0.017, "relaxed_positions_of_atoms_that_moved_over_0.15_angstrom": {"O62": [4.9, 2.69, 6.83], "O64": [5.6, 4.95, 9.42], "Zr108": [6.03, 1.01, 11.02], "Ru109": [4.97, 2.84, 9.18]}}, {"charge": "0", "unpaired_electrons": 0, "carriers": "on or beside the defect", "lowest_of_the_charges_tried_at_fermi_levels": "above 3.64 eV", "formation_energy_in_r2scan_ev": 3.73, "bonds_of_the_added_Ru": "O at 2.06, O at 2.09, O at 2.21, O at 2.36 Å", "other_minima": [{"uncorrected_energy_over_this_in_hse06_ev": 0.15, "unpaired_electrons": 2}], "unpaired_electrons_tried_in_either_method": [0, 2, 4], "starts": {"HSE06": 2, "r²SCAN": 18}, "largest_force_ev_per_angstrom": 0.026, "relaxed_positions_of_atoms_that_moved_over_0.15_angstrom": {"O9": [6.26, 7.23, 8.08], "O17": [1.9, 2.12, 8.32], "O24": [4.56, 2.73, 0.35], "O25": [3.44, 4.78, 7.23], "O28": [7.59, 2.28, 10.18], "O62": [4.88, 2.73, 6.81], "O64": [5.61, 4.95, 9.41], "Zr108": [6.08, 1.12, 10.96], "Ru109": [4.89, 2.87, 9.17]}}]}